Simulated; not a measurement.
{"formula": "C6H13N3O11P2Zn2", "space_group": "P-1", "property": "spin–orbit splittings at the band edges", "method": {"name": "r²SCAN with spin–orbit coupling", "program": "dft", "known_error": "In our tests on 11 semiconductors with no atom heavier than tellurium, r²SCAN's split-off energies were typically 5% under the measured ones (in Carrier and Wei, arXiv:cond-mat/0403409), while its gaps are usually too narrow, and its spin splittings have had only one test against measurement (Sakano et al., arXiv:1205.3005)."}, "notes": ["The bands, and so the gap, were made self-consistent with spin–orbit coupling, with no atom moved.", "The crystal has an inversion, which with time reversal keeps every level twofold, so no band's spins are split.", "Coordinates of k are in the reciprocal axes of the conventional cell.", "The remaining notes are on the crystal's structure and ground state.", "The gap in r²SCAN+rVV10 is typically 20 to 30% too narrow, by our tests."], "values": {"r²SCAN_gap_without_the_coupling_eV": 5.06, "r²SCAN_gap_with_the_coupling_eV": 5.06, "valence_top_at": "zone-boundary point k = (0.5, 0, 0.5)", "conduction_bottom_at": "near k = (−0.08, 0.08, 0.25)", "valence_spin_splitting_meV": 0, "valence_spin_splitting_coefficient_α_eV_Å": 0, "conduction_spin_splitting_meV": 0, "conduction_spin_splitting_coefficient_α_eV_Å": 0}, "structure": {"cell": {"a": 8.575, "b": 8.933, "c": 9.623, "alpha": 85.71, "beta": 84.21, "gamma": 74.31}, "sites": [["N", "2i", 0.0257, 0.4811, 0.2755], ["N", "2i", 0.1404, 0.664, 0.7024], ["N", "2i", 0.3654, 0.1255, 0.123], ["H", "2i", 0.0488, 0.7976, 0.8842], ["H", "2i", 0.0835, 0.5653, 0.2952], ["H", "2i", 0.161, 0.4924, 0.5532], ["H", "2i", 0.1878, 0.857, 0.0795], ["H", "2i", 0.1719, 0.3506, 0.9569], ["H", "2i", 0.2318, 0.7166, 0.66], ["H", "2i", 0.2091, 0.5092, 0.0326], ["H", "2i", 0.2511, 0.0824, 0.7923], ["H", "2i", 0.2839, 0.1127, 0.2062], ["H", "2i", 0.3387, 0.0811, 0.0353], ["H", "2i", 0.3842, 0.1657, 0.7511], ["H", "2i", 0.4015, 0.3319, 0.1841], ["H", "2i", 0.4799, 0.0573, 0.1482], ["Zn", "2i", 0.2423, 0.0147, 0.5059], ["Zn", "2i", 0.4146, 0.6153, 0.3047], ["C", "2i", 0.0394, 0.7064, 0.8208], ["C", "2i", 0.0663, 0.3851, 0.164], ["C", "2i", 0.0995, 0.5503, 0.6457], ["C", "2i", 0.1999, 0.39, 0.054], ["C", "2i", 0.3668, 0.2905, 0.0908], ["C", "2i", 0.4994, 0.7073, 0.0269], ["P", "2i", 0.0765, 0.8671, 0.2875], ["P", "2i", 0.4665, 0.2565, 0.459], ["O", "2i", 0.0737, 0.8874, 0.1229], ["O", "2i", 0.1001, 0.1155, 0.6595], ["O", "2i", 0.1483, 0.9905, 0.3365], ["O", "2i", 0.1791, 0.7012, 0.3237], ["O", "2i", 0.3469, 0.1001, 0.8276], ["O", "2i", 0.3528, 0.8158, 0.5924], ["O", "2i", 0.3634, 0.1531, 0.422], ["O", "2i", 0.3761, 0.8199, 0.0257], ["O", "2i", 0.4073, 0.4172, 0.3875], ["O", "2i", 0.4556, 0.2707, 0.6195], ["O", "2i", 0.4754, 0.4073, 0.8851]], "relaxed_in": "r²SCAN+rVV10", "starting_structure": "a measured one from the Crystallography Open Database"}, "ground_state": {"method": "r²SCAN+rVV10", "program": "dft", "energy_above_hull_meV_per_atom": 101, "magnetic_order": "none"}, "notes_on_the_results": {"notes": ["Without the coupling, the conduction edge at the zone-boundary point k = (0.5, 0, 0.5) has three levels within 174 meV. With it, the second pair of levels there lies 46 meV higher than the first, and the third 174 meV higher. The closest fit to one threefold level has a split-off energy of 1.8 meV. That doesn't count as a value, since unrelated levels can fit so small an energy by chance.", "Without the coupling, the valence edge isn't a threefold level that lies clear of the other bands, so it gets no split-off energy."]}, "run_times": {"this_property": ["r²SCAN single point, 2 runs (74 atoms): 19 s (3×3×3 k-mesh) and 24 s (60 k-points) on 16 vCPUs.", "r²SCAN single point with band energies, 2 runs (74 atoms, 3×3×3 k-mesh): 31 s (bands at 53 k-points) and 42 s (bands at 70 k-points) on 16 vCPUs (AMD EPYC).", "r²SCAN+SOC single point with band energies (74 atoms, 3×3×3 k-mesh, with a search for the band edges over many further k-points): 73 s on 16 vCPUs (AMD EPYC).", "Together these used 50 vCPU-minutes."]}}